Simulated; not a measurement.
{"formula": "LaZrN2", "space_group": "R-3m", "property": "relaxed structure and formation energy", "method": {"name": "r²SCAN", "program": "dft", "known_error": "On compounds other than oxides and halides in our tests, it missed measured formation enthalpies by 0.06 eV per atom and volumes by 1.6% on average. Its competing phases and elements may have used any of our builds. Put on one zero, their energies agreed within 0.13 meV per atom in nine of ten, but about one magnetic run in fifty ended in another state."}, "notes": ["A learned potential took the relaxation's first steps, and DFT finished it. No distortion of lower symmetry was looked for, except any that an order of spins or orbitals brings, so the crystal may be unstable against one.", "The hull is built from a list of measured and predicted phases of these elements, in the same method. Most of those were relaxed by a learned potential and then loosely by DFT, which in a few left the potential's cell as it was.", "In our tests the cohesive energies of 22 transition metals missed by 0.4 eV per atom on average, and a compound carries its elements' errors in proportion.", "The states at the Fermi level are averaged over about 0.1 eV.", "The formation energy is relative to double hcp La, ω-Zr (lower in r²SCAN than its usual form) and N₂ molecules.", "Our list of phases has no other structure of this formula, so none was compared."], "values": {"formation_energy_eV_per_atom": -1.76, "energy_above_hull_meV_per_atom": 0, "cohesive_energy_eV_per_atom": 6.56, "band_gap_eV": 0.0, "states_at_fermi_level_per_eV_per_atom": 0.27, "unenhanced_sommerfeld_coefficient_mJ_per_K2_per_mol_of_atoms": 0.65, "density_g_per_cm3": 7.33, "volume_Å3_per_atom": 14.62, "magnetic_order": "none", "dimensions_of_bonding": 3, "is_polar": false, "nearest_neighbours_Å": {"Zr–N": 2.3, "La–N": 2.62}, "neighbours": {"La": "6 N at 2.62 Å, 6 La at 3.39 Å and 6 Zr at 3.54 Å [LaN₆ octahedron, angles 81 to 99°]", "Zr": "6 N at 2.30 Å, 6 Zr at 3.39 Å and 6 La at 3.54 Å [ZrN₆ octahedron, angles 85 to 95°]", "N": "3 Zr at 2.30 Å and 3 La at 2.62 Å"}, "lowest_mixture_of_other_formulas": [{"formula": "LaN", "space_group": "I4mm", "share_of_atoms": 0.5, "formation_energy_eV_per_atom": -1.531, "structure_is_from": "our own calculations"}, {"formula": "ZrN", "space_group": "P6_3/mmc", "share_of_atoms": 0.5, "formation_energy_eV_per_atom": -1.953, "structure_is_from": "our own calculations"}], "energy_above_that_mixture_meV_per_atom": -18}, "structure": {"cell": {"a": 3.386, "c": 17.674}, "sites": [["La", "3a", 0, 0, 0], ["Zr", "3b", 0, 0, 0.5], ["N", "6c", 0, 0, 0.235]], "relaxed_in": "r²SCAN", "before_relaxation": {"source": "a calculated one, made by putting other elements into a structure from the Materials Project or the Crystallography Open Database and relaxing it with the learned potential PET-OMat", "space_group": "R-3m", "cell": {"a": 3.392, "c": 17.691}, "sites": [["La", "3a", 0, 0, 0], ["Zr", "3b", 0, 0, 0.5], ["N", "6c", 0, 0, 0.2355]]}}, "notes_on_the_results": {"notes": ["Through its 6 N, La shares edges with 6 La and 6 Zr, and corners with 6 Zr. Through its 6 N, Zr shares edges with 6 La and 6 Zr, and corners with 6 La.", "The LaN in the mixture lies 12 meV per atom below a measured form, which is in space group Fm-3m (COD 1537959).", "The ZrN in the mixture lies 16 meV per atom below a measured form, which is in space group Fm-3m (COD 1538058).", "The relaxed crystal is itself among the listed phases, one from Alexandria.", "No lower state came from starting with parallel spins."]}, "run_times": {"relaxation_and_ground_state": ["The learned potential PET-MAD, first guess at the structure, which DFT may not use (4 atoms): 17 s on 4 vCPUs (AMD EPYC).", "r²SCAN single point, 4 runs (4 atoms): from 6 s (578 k-points, spin-polarised, light settings) to 10 s (196 k-points, spin-polarised) on 4 vCPUs, summing to 28 s.", "r²SCAN relaxation, 2 runs (4 atoms, 5 steps): 5 s (784 k-points) and 15 s (4,000 k-points) on 4 vCPUs.", "r²SCAN single point with band energies (4 atoms, 864 k-points, bands at 396 k-points): 8 s on 4 vCPUs (Intel Xeon Platinum 8375C).", "Together these used 4.9 vCPU-minutes."]}}